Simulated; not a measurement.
{"formula": "Sr3P2", "space_group": "Ia-3", "property": "Bader charges", "method": {"name": "r²SCAN+rVV10, with Bader's analysis of the density", "program": "our DFT code", "known_error": "In our tests on over 100 crystals, our DFT code's and VASP's mean charges of an element differed by 0.01 e in the median, and by about 0.3 e at most, in perchlorates, where our DFT code's match a calculation with all the electrons."}, "notes": ["A Bader charge is not an oxidation state: in a salt it's usually smaller, and in an alloy it also counts how the atoms share the space.", "Our own script averages the atoms' charges, and gives any maximum of the density on a bond between two like atoms of a non-metal or metalloid to those atoms.", "The remaining notes are on the crystal's structure and ground state.", "The gap in r²SCAN+rVV10 is typically 20 to 30% too narrow, by our tests."], "caution": "The crystal's structure or ground state is in some doubt; see the notes after the results.", "values": {"mean_charges_e": {"Sr": 1.41, "P": -2.12}, "mean_basin_volumes_Å3": {"Sr": 23.6, "P": 53.8}}, "structure": {"cell": {"a": 14.187}, "sites": [["Sr", "48e", 0.0967, 0.1392, 0.6321], ["P", "8a", 0, 0, 0], ["P", "24d", 0.287, 0, 0.25]], "relaxed_in": "r²SCAN+rVV10", "starting_structure": "a guess, made by putting other elements into another crystal's structure, and relaxing or resizing it with learned potentials"}, "ground_state": {"method": "r²SCAN+rVV10", "program": "our DFT code", "energy_above_hull_meV_per_atom": 28, "magnetic_order": "none"}, "notes_on_the_results": {"notes": ["The remaining notes are on the crystal's structure and ground state.", "The crystal lies 28 meV per atom above another structure of this formula, one from the Materials Project in space group I-42d."]}, "run_times": {"this_property": ["Our DFT code, r²SCAN+rVV10 single point with Bader charges (40 atoms, 3×3×3 k-mesh): 25 s on 16 vCPUs (AMD EPYC)."]}}